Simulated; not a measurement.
{"formula": "KNb3O6(TeO3)2", "space_group": "Pbcm", "property": "relaxed structure and formation energy", "method": {"name": "r²SCAN", "program": "dft", "known_error": "On oxides and halides in our tests, it missed measured formation enthalpies by 0.07 eV per atom and volumes by 1% on average. Its competing phases and elements may have used any of our builds. Put on one zero, their energies agreed within 0.13 meV per atom in nine of ten, but about one magnetic run in fifty ended in another state."}, "notes": ["A learned potential took the relaxation's first steps, and DFT finished it. No distortion of lower symmetry was looked for, except any that an order of spins or orbitals brings, so the crystal may be unstable against one.", "The values with spin–orbit coupling rest on a further run, with no atom moved. All the others leave it out.", "The hull is built from a list of measured and predicted phases of these elements, in the same method. Most of those were relaxed by a learned potential and then loosely by DFT, which in a few left the potential's cell as it was.", "In our tests the cohesive energies of 22 transition metals missed by 0.4 eV per atom on average, and a compound carries its elements' errors in proportion.", "A label such as Nb1 counts that element's sites, in the structure's order.", "The formation energy is relative to bcc K, bcc Nb, trigonal Te and O₂ molecules.", "Our list of phases has no other structure of this formula, so none was compared.", "The gap in r²SCAN is typically 20 to 30% too narrow, by our tests."], "values": {"formation_energy_eV_per_atom": -2.281, "energy_above_hull_meV_per_atom": 0, "cohesive_energy_eV_per_atom": 5.55, "band_gap_eV": 2.97, "gap_is_direct": false, "least_direct_gap_eV": 3.03, "density_g_per_cm3": 4.84, "volume_Å3_per_atom": 14.58, "magnetic_order": "none", "formation_energy_with_spin_orbit_eV_per_atom": -2.275, "band_gap_with_spin_orbit_eV": 2.96, "least_direct_gap_with_spin_orbit_eV": 3.03, "dimensions_of_bonding": 3, "is_polar": false, "nearest_neighbours_Å": {"Nb–O": 1.8, "Te–O": 1.88, "K–O": 2.88}, "neighbours": {"K": "13 O at 2.88 to 3.42 Å", "Nb1 and Nb2": "6 O at 1.80 to 2.22 Å [NbO₆ octahedron, uneven bonds, angles 81 to 102°]", "Te": "3 O at 1.88 Å [TeO₃ trigonal pyramid]", "O1": "2 Nb at 1.94 Å (166° apart)", "O2 and O3": "2 Nb (1 at 1.80 to 1.81 and 1 at 2.21 to 2.22 Å) (174 to 176° apart) and 1 K at 3.37 to 3.42 Å", "O4": "1 Te at 1.88 Å and 1 Nb at 2.06 Å (Te–O–Nb 121°)", "O5": "2 Nb at 1.94 Å (160° apart) and 2 K at 3.13 and 3.25 Å", "O6": "1 Te at 1.88 Å, 1 Nb at 2.05 Å (Te–O–Nb 130°) and 1 K at 2.95 Å", "O7": "1 Te at 1.88 Å, 1 Nb at 2.09 Å (Te–O–Nb 132°) and 2 K at 2.88 and 3.06 Å"}, "shortest_distances_of_other_pairs_Å": {"K–Nb": 3.81, "Nb–Nb": 3.81}, "lowest_mixture_of_other_formulas": [{"formula": "KNb5O13", "space_group": "Pbcm", "share_of_atoms": 0.528, "formation_energy_eV_per_atom": -2.877, "structure_is_from": "the Materials Project"}, {"formula": "TeO2", "space_group": "P4_32_12", "share_of_atoms": 0.333, "formation_energy_eV_per_atom": -1.056, "structure_is_from": "the Materials Project"}, {"formula": "KNbO3", "space_group": "R3m", "share_of_atoms": 0.139, "formation_energy_eV_per_atom": -2.777, "structure_is_from": "the Materials Project"}], "energy_above_that_mixture_meV_per_atom": -25}, "structure": {"cell": {"a": 4.019, "b": 14.945, "c": 17.484}, "sites": [["K", "4d", 0.233, 0.0719, 0.25], ["Nb", "4d", 0.2351, 0.7937, 0.25], ["Nb", "8e", 0.2328, 0.6501, 0.0697], ["Te", "8e", 0.3846, 0.0865, 0.5974], ["O", "4c", 0.7063, 0.25, 0], ["O", "4d", 0.2145, 0.3006, 0.25], ["O", "8e", 0.2142, 0.1458, 0.0679], ["O", "8e", 0.2839, 0.5664, 0.5232], ["O", "8e", 0.2902, 0.7075, 0.1682], ["O", "8e", 0.2898, 0.6035, 0.6736], ["O", "8e", 0.2999, 0.531, 0.1298]], "relaxed_in": "r²SCAN", "before_relaxation": {"source": "a calculated one from the Materials Project", "space_group": "Pbcm", "cell": {"a": 4.107, "b": 15.23, "c": 17.742}, "sites": [["K", "4d", 0.2265, 0.0712, 0.25], ["Nb", "4d", 0.234, 0.7935, 0.25], ["Nb", "8e", 0.2318, 0.6504, 0.0695], ["Te", "8e", 0.3883, 0.0854, 0.5974], ["O", "4c", 0.7068, 0.25, 0], ["O", "4d", 0.2117, 0.3005, 0.25], ["O", "8e", 0.2116, 0.1463, 0.068], ["O", "8e", 0.2825, 0.5668, 0.523], ["O", "8e", 0.288, 0.7079, 0.168], ["O", "8e", 0.29, 0.6038, 0.6736], ["O", "8e", 0.3021, 0.5314, 0.1295]]}}, "notes_on_the_results": {"notes": ["Through its 6 O, each Nb shares corners with 4 Nb (Nb–O–Nb 160 to 176°) and 2 Te. Through its 3 O, Te shares corners with 3 Nb. That count leaves out K.", "The relaxed crystal is itself among the listed phases, one from the Materials Project, and the Materials Project or the COD lists a sample in its space group.", "No moments survive from a start with parallel spins.", "The band gap is indirect, from the zone-boundary point k = (0.5, 0, 0) to Γ. The least direct gap lies at the zone-boundary point k = (0.5, 0, 0). Here k is in the reciprocal axes of the conventional cell."]}, "run_times": {"relaxation_and_ground_state": ["The learned potential PET-MAD, first guess at the structure, which DFT may not use (72 atoms): 17 s on 4 vCPUs (Intel Xeon).", "r²SCAN single point, 2 runs (72 atoms): 24 s (6 k-points) and 1.8 min (10 k-points, spin-polarised) on 4 vCPUs.", "r²SCAN single point (72 atoms, 40 k-points): 3 s on one H100 GPU.", "r²SCAN relaxation (72 atoms, 10 k-points, 8 steps): 45 s on 16 vCPUs (Intel Xeon).", "r²SCAN single point with band energies, 2 runs (72 atoms, 10 k-points): 31 s (bands at 37 k-points) and 39 s (bands at 36 k-points) on 16 vCPUs (AMD EPYC).", "r²SCAN+SOC single point with band energies (72 atoms, 6 k-points, bands at 15 k-points): 5 s on one H100 GPU.", "Together these used 41 vCPU-minutes and 9 s of an H100."]}}